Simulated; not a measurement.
{"formula": "MgMn(CO3)2", "space_group": "R-3", "property": "refractive index and optical absorption", "method": {"name": "r²SCAN+U by independent particles, moved to HSE06's gap, without excitons, local fields, phonons or spin–orbit coupling", "program": "dft", "known_error": "We have no test on magnets, and in our tests on 54 other crystals with direct gaps over 1.2 eV, it missed the refractive index measured below the gap by 3% on average."}, "notes": ["In a magnet one shift for all transitions is crude, and those within an ion's own shell, which colour many such crystals, are missing.", "The onsets share the error of HSE06's gap. We have no test on such salts of divalent manganese, and in our tests on ten ionic halides without moments, to which it gave 4 to 6 eV, HSE06 was 1.1 to 2.6 eV narrower than the measured band gap.", "The remaining notes are on the crystal's structure and ground state.", "In our tests on oxides of divalent Mn or Ni, the gap in r²SCAN with a U was mostly too narrow, by up to 1.8 eV.", "r²SCAN+U can choose the wrong magnetic order, or give one to a crystal that really has none."], "caution": "Some of these results are doubtful; see the notes after them.", "values": {"refractive_index_at_long_wavelengths": 1.69, "electronic_permittivity": 2.87, "refractive_index_at_589_nm": 1.71, "refractive_index_at_589_nm_by_polarisation": {"across c": 1.78, "along c": 1.57}, "birefringence_at_long_wavelengths": 0.196, "birefringence_at_589_nm": 0.206, "abbe_number": 58, "onset_of_direct_absorption_at_1_per_μm_eV": 5.87, "onset_above_band_gap_eV": 0.22, "onset_of_direct_absorption_at_10_per_μm_eV": 6.12, "direct_absorption_at_589_nm_per_μm": 0, "efficiency_of_an_ideal_solar_cell_0.5_μm_thick_by_direct_absorption_percent": 0.0}, "structure": {"cell": {"a": 4.71, "c": 15.28}, "sites": [["Mg", "3a", 0, 0, 0], ["Mn", "3b", 0, 0, 0.5], ["C", "6c", 0, 0, 0.2529], ["O", "18f", 0.0135, 0.2793, 0.7474]], "relaxed_in": "r²SCAN+U (U = 1.7 eV on Mn)", "starting_structure": "a calculated one from the Materials Project"}, "ground_state": {"method": "r²SCAN+U", "program": "dft", "energy_above_hull_meV_per_atom": 0, "magnetic_order": "antiferromagnetic"}, "notes_on_the_results": {"notes": ["Every transition is moved up by 1.14 eV, which makes the least direct gap 5.73 eV, as in HSE06. The band gap in HSE06 is 5.65 eV, and without phonons nothing is absorbed between the two.", "The transition across r²SCAN+U's least direct gap is weak: its Kane energy 2|p|²/m is 0.03 eV, as a mean over polarisations (0.05 across c and 0.00 along c). The first transition at that point whose mean Kane energy is 1 eV or more lies 2.86 eV higher.", "Some polarisation reaches 1 per μm at 5.78 eV, and at 5.98 eV all of them do, a spread of 0.20 eV. By axis, it is first reached at 5.84 eV across c and 5.97 eV along c.", "Up to 13 eV, the mean ε₂, smoothed, has peaks of 0.56 at 6.2 eV, 0.70 at 6.7 eV and 3.5 at 9.1 eV.", "The order of its spins splits polarisations that the given structure makes alike, so the spread of the onsets is unsure, and the birefringence may owe something to that order."]}, "run_times": {"this_property": ["HSE06 single point with band energies (20 atoms, 30 k-points, bands at 8 k-points, spin-polarised): 32 s on 16 vCPUs (AMD EPYC).", "r²SCAN+U single point with independent-particle optics, 2 runs (20 atoms, 256 k-points, spin-polarised): 44 s (1 k-point for the optics, 43 empty bands) and 17 min (59 empty bands) on 16 vCPUs (AMD EPYC).", "Together these used 4.8 vCPU-hours."]}}